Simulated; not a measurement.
{"formula": "Ba2Mg16Ga", "space_group": "R3m", "property": "Bader charges", "method": {"name": "r²SCAN, with Bader's analysis of the density", "program": "our DFT code", "known_error": "In our tests on over 100 crystals, our DFT code's and VASP's mean charges of an element differed by 0.01 e in the median, and by about 0.3 e at most, in perchlorates, where our DFT code's match a calculation with all the electrons."}, "notes": ["A Bader charge is not an oxidation state: in a salt it's usually smaller, and in an alloy it also counts how the atoms share the space.", "Our own script averages the atoms' charges, and gives any maximum of the density on a bond between two like atoms of a non-metal or metalloid to those atoms.", "Electrons between the atoms, as in an electride, count as an atom's unless the density has a maximum there."], "caution": "Some of these results are doubtful; see the notes after them.", "values": {"mean_charges_e": {"Ba": 1.05, "Mg": null, "Ga": -1.94}, "mean_basin_volumes_Å3": {"Ba": 32.0, "Mg": 22.7, "Ga": 41.5}, "electrons_outside_the_atoms_per_formula_unit": null}, "structure": {"cell": {"a": 10.536, "c": 15.448}, "sites": [["Ba", "3a", 0, 0, 0], ["Ba", "3a", 0, 0, 0.3315], ["Mg", "3a", 0, 0, 0.5825], ["Mg", "9b", 0.1675, 0.8325, 0.1551], ["Mg", "9b", 0.1652, 0.8348, 0.8447], ["Mg", "9b", 0.1686, 0.8314, 0.5001], ["Mg", "18c", 0.0001, 0.2918, 0.6668], ["Ga", "3a", 0, 0, 0.77]], "relaxed_in": "r²SCAN", "starting_structure": "a calculated one from the Alexandria database"}, "ground_state": {"method": "r²SCAN", "program": "our DFT code", "energy_above_hull_meV_per_atom": 28, "magnetic_order": "none"}, "notes_on_the_results": {"notes": ["The density has maxima away from the nuclei, whose 2.61 electrons per formula unit belong to no atom.", "Some are so faint that a small change of the density could remove them. Mg has +0.15 e with them and about −0.01 without, so its charge is not settled.", "The basins leave out 5% of the cell, where the density is under 0.001 electrons per bohr³ or belongs to no atom."]}, "run_times": {"this_property": ["Our DFT code, r²SCAN single point with Bader charges (19 atoms, 200 k-points): 44 s on 16 vCPUs (AMD EPYC)."]}}